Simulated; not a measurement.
{"formula": "Nd3Si2O8Cl", "space_group": "Pnma", "property": "Bader charges", "method": {"name": "r²SCAN, with Bader's analysis of the density", "program": "our DFT code", "known_error": "In our tests on ten compounds of lanthanides with 4f in the core, our DFT code's charge on the lanthanide was 0.03 to 0.08 e higher than VASP's, and no other element's differed by more."}, "notes": ["A Bader charge is not an oxidation state: in a salt it's usually smaller, and in an alloy it also counts how the atoms share the space.", "Our own script averages the atoms' charges, and gives any maximum of the density on a bond between two like atoms of a non-metal or metalloid to those atoms.", "The remaining notes are on the crystal's structure and ground state.", "Nd is calculated as trivalent, with its 4f electrons held in the core, so their moment and levels are left out. Its PAW file is pslibrary's, regenerated with an added f projector that was set by agreement with VASP.", "The gap in r²SCAN is usually too narrow, but the 4f levels that are left out, above all Pr's and Tb's, can really lie inside a wide gap, and make the real one narrower still."], "values": {"mean_charges_e": {"Nd": 2.27, "Si": 3.3, "O": -1.58, "Cl": -0.78}, "mean_basin_volumes_Å3": {"Nd": 16.5, "Si": 2.8, "O": 15.4, "Cl": 27.2}}, "structure": {"cell": {"a": 7.132, "b": 18.228, "c": 6.329}, "sites": [["Nd", "4c", 0.1939, 0.25, 0.1182], ["Nd", "8d", 0.0232, 0.5912, 0.3739], ["Si", "8d", 0.0321, 0.6, 0.8785], ["O", "8d", 0.0172, 0.5313, 0.7178], ["O", "8d", 0.0448, 0.6736, 0.724], ["O", "8d", 0.152, 0.1185, 0.9726], ["O", "8d", 0.2022, 0.5954, 0.0465], ["Cl", "4c", 0.4425, 0.25, 0.7583]], "relaxed_in": "r²SCAN", "starting_structure": "a measured one from the Crystallography Open Database"}, "ground_state": {"method": "r²SCAN", "program": "our DFT code", "energy_above_hull_meV_per_atom": 0, "magnetic_order_without_4f_moments": "none"}, "run_times": {"this_property": ["Our DFT code, r²SCAN single point with Bader charges (56 atoms, 50 k-points): 69 s on 16 vCPUs (AMD EPYC)."]}}